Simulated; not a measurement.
{"film": "amorphous In–Zn oxide (In:Zn = 1:2)", "defect": "one added H", "method": "Plane-wave PAW DFT in VASP 6.6.1, with the potentials In_d, Ga_d_GW, Zn, O and H, at 450 eV, in a periodic amorphous cell of about 72 metal atoms, made self-consistent at the one k-point (¼, ¼, ¼). Each run begins with a rough one in PBEsol, which in a charged cell gives a BRMIX warning, as it starts from neutral atoms. Every run is a single point at a structure that r²SCAN relaxed in our DFT code, in a cell that a learned potential had quenched. A defect's structure is a minimum from a search about one site. It needn't be the lowest there, nor its charge the stable one. The cell has one defect for about 100 O, and a uniform background cancels any charge. Its O are matched to the perfect film's by the least movement, which also names any vacant site, and a distance from the defect is from the nearest of that site and its H. r²SCAN and LAK are meta-GGAs, and HSE06 is a screened hybrid. A quadrupole coupling, as NMR sees it, is C_Q = eQV_zz/h, where V_zz is the largest principal value in size of the electric field gradient at the nucleus, with the atoms at rest and no spin. η is that tensor's asymmetry, from 0 to 1, and near 1 the sign of C_Q means little. Q is 2.85783 for ²H, −25.58 for ¹⁷O, 772 for ¹¹⁵In, 107 for ⁷¹Ga and 122 for ⁶⁷Zn, in mb (Pyykkö, Mol. Phys. 116, 1328, 2018), the last good to 8%. The cores are frozen, so their polarisation is left out. The atoms described are any H, any hydroxyl's O, the nearest metal to any H on metal and, where electrons are trapped, the nearby metal or pair of metals whose spheres gain most s electrons in r²SCAN. Beside an H, those must also match the metals that hold the electrons in our DFT code. If that leaves no O or no metal, the most changed one is added, which is that within 4 Å whose 1s level the defect moves most, up or down. In, Ga and Zn count as bonded to O within 2.65, 2.35 and 2.5 Å, and to H within 2.45, 2.2 and 2.25, and H to O within 1.3. Sites with no such form, which can be most of them, give no value. Two sites that lead to one form count once, and a quantity is over those that have it in all its methods.", "film's_making": "The film is modelled by 7 cubic, periodic and stoichiometric cells of 156 atoms, with no surface and no hydrogen of their own. A learned potential cooled each from a melt, at 10 K/ps from 1,900 to 700 K, at no pressure. 1 more of this film's cells was dropped for beginning to crystallise. r²SCAN relaxed the cells to zero pressure, though a cube keeps a shear stress of about 1 GPa, and aged them: it put a vacancy (neutral, and +2) or a proton at each O, or a hydride beside each metal atom, relaxed, undid that and relaxed again, and kept any form that was over 0.04 eV lower with no O–O or metal–metal bond. A wider search can still find lower ones. A sputtered or ALD film isn't made so, and its structure may differ.", "known_errors": "Against PySCF's r²SCAN with all electrons in 11 small molecules, the gradients at In, Ga and Zn were on average 10 to 12% too small with the usual potentials, and 2 to 4% with semicore ones, which free the next s and p shells. With either they were about 4% too small at O, and 3% too large at H. In four cells of amorphous InGaZnO₄, semicore potentials raised In's by 10%, Ga's by 9% and Zn's by 4%. No value here is corrected for that. In five defects' cells with the usual potentials, a cutoff of 600 eV or four k-points moved an element's in r²SCAN by under 1% on average. No larger cell was tried, and no second code has repeated a film.", "lab_check": "Against seven measured couplings of Zn, Ga and O in crystalline oxides and hydroxides, r²SCAN's median miss was 20%, which misses our bar of 15%, LAK's 20% and HSE06's 18%. r²SCAN's were 20 to 26% too small at three Ga, 43% at the one Zn, and up to 17% too large at three O. With semicore potentials, which we tried afterwards, its median miss was 18%. We found none at In or H, or in a film.", "summary_of": "Quadrupole couplings", "density_g/cm³": 6.17, "cells": 7, "the size of ²H's C_Q at a hydroxyl's H at charge +1, in MHz": {"values": 27, "how_many_of_those_are_of_a_form_that": {"lies over another that a wider search found at its site": 4, "relaxes to another structure in HSE06": 1, "leaves a lasting rearrangement of the film": 5}, "mean": {"r²SCAN": 0.227, "LAK": 0.225, "HSE06": 0.228}, "standard_deviation": {"r²SCAN": 0.063, "LAK": 0.066, "HSE06": 0.065}, "least": {"r²SCAN": 0.092, "LAK": 0.085, "HSE06": 0.09}, "most": {"r²SCAN": 0.301, "LAK": 0.302, "HSE06": 0.304}, "mean_by_the_atom's_neighbours,_or_for_a_hydroxyl's_H_by_its_O's": {"In2 (3 values)": {"r²SCAN": 0.224, "LAK": 0.222, "HSE06": 0.224}, "In2Zn (6 values)": {"r²SCAN": 0.22, "LAK": 0.218, "HSE06": 0.221}, "InZn2 (9 values)": {"r²SCAN": 0.257, "LAK": 0.256, "HSE06": 0.258}, "Zn3 (6 values)": {"r²SCAN": 0.183, "LAK": 0.18, "HSE06": 0.183}}}, "the size of ²H's C_Q at a hydroxyl's H at charge −1 (with two electrons trapped on metals), in MHz": {"values": 29, "how_many_of_those_are_of_a_form_that": {"is shallow in r²SCAN, and may ionise in a larger cell": 24, "lies over another that a wider search found at its site": 7, "is of a sort that in HSE06 is almost never as stable as charge +1, except in Ga-rich films with no In": 29, "leaves a lasting rearrangement of the film": 17}, "mean": {"r²SCAN": 0.247, "LAK": 0.246, "HSE06": 0.248}, "standard_deviation": {"r²SCAN": 0.047, "LAK": 0.049, "HSE06": 0.048}, "least": {"r²SCAN": 0.14, "LAK": 0.134, "HSE06": 0.139}, "most": {"r²SCAN": 0.319, "LAK": 0.32, "HSE06": 0.32}, "mean_by_the_atom's_neighbours,_or_for_a_hydroxyl's_H_by_its_O's": {"In2Zn (5 values)": {"r²SCAN": 0.207, "LAK": 0.205, "HSE06": 0.208}, "InZn (4 values)": {"r²SCAN": 0.261, "LAK": 0.26, "HSE06": 0.262}, "InZn2 (8 values)": {"r²SCAN": 0.252, "LAK": 0.251, "HSE06": 0.253}, "Zn2 (3 values)": {"r²SCAN": 0.251, "LAK": 0.25, "HSE06": 0.252}, "Zn3 (7 values)": {"r²SCAN": 0.262, "LAK": 0.261, "HSE06": 0.263}}}, "the size of ²H's C_Q at an H on metal at charge −1, in MHz": {"values": 28, "how_many_of_those_are_of_a_form_that": {"leaves a lasting rearrangement of the film": 8, "is of a sort that usually isn't the lowest at this charge": 28, "is shallow in r²SCAN, and may ionise in a larger cell": 2, "relaxes to another structure in HSE06": 2}, "mean": {"r²SCAN": 0.053, "LAK": 0.055, "HSE06": 0.054}, "standard_deviation": {"r²SCAN": 0.018, "LAK": 0.018, "HSE06": 0.018}, "least": {"r²SCAN": 0.028, "LAK": 0.03, "HSE06": 0.03}, "most": {"r²SCAN": 0.099, "LAK": 0.102, "HSE06": 0.102}, "mean_by_the_atom's_neighbours,_or_for_a_hydroxyl's_H_by_its_O's": {"In2Zn (3 values)": {"r²SCAN": 0.035, "LAK": 0.036, "HSE06": 0.036}, "InZn (10 values)": {"r²SCAN": 0.063, "LAK": 0.065, "HSE06": 0.064}, "InZn2 (6 values)": {"r²SCAN": 0.051, "LAK": 0.053, "HSE06": 0.053}, "Zn2 (6 values)": {"r²SCAN": 0.052, "LAK": 0.053, "HSE06": 0.054}}}, "the size of ¹¹⁵In's C_Q at a metal with a share of the trapped electrons at charge −1 (with two electrons trapped on metals), in MHz": {"values": 32, "how_many_of_those_are_of_a_form_that": {"is shallow in r²SCAN, and may ionise in a larger cell": 27, "lies over another that a wider search found at its site": 7, "is of a sort that in HSE06 is almost never as stable as charge +1, except in Ga-rich films with no In": 32, "leaves a lasting rearrangement of the film": 18}, "mean": {"r²SCAN": 274, "LAK": 285, "HSE06": 293}, "standard_deviation": {"r²SCAN": 100, "LAK": 102, "HSE06": 106}, "most": {"r²SCAN": 501, "LAK": 508, "HSE06": 527}, "mean_by_the_atom's_neighbours,_or_for_a_hydroxyl's_H_by_its_O's": {"3 O (12 values)": {"r²SCAN": 341, "LAK": 353, "HSE06": 363}, "4 O (16 values)": {"r²SCAN": 258, "LAK": 268, "HSE06": 276}, "5 O (4 values)": {"r²SCAN": 138, "LAK": 149, "HSE06": 152}}}, "the size of ¹¹⁵In's C_Q at the most changed metal within 4 Å at charge +1, in MHz": {"values": 6, "how_many_of_those_are_of_a_form_that": {"lies over another that a wider search found at its site": 1, "leaves a lasting rearrangement of the film": 2}, "mean": {"r²SCAN": 205, "LAK": 204, "HSE06": 217}, "standard_deviation": {"r²SCAN": 68, "LAK": 69, "HSE06": 73}, "least": {"r²SCAN": 122, "LAK": 119, "HSE06": 128}, "most": {"r²SCAN": 285, "LAK": 285, "HSE06": 302}}, "the size of ¹¹⁵In's C_Q at the nearest metal to an H on metal at charge −1, in MHz": {"values": 4, "how_many_of_those_are_of_a_form_that": {"is of a sort that usually isn't the lowest at this charge": 4}, "mean": {"r²SCAN": 217, "LAK": 216, "HSE06": 229}, "standard_deviation": {"r²SCAN": 31, "LAK": 30, "HSE06": 34}, "least": {"r²SCAN": 179, "LAK": 181, "HSE06": 188}, "most": {"r²SCAN": 248, "LAK": 245, "HSE06": 261}}, "the size of ¹⁷O's C_Q at a hydroxyl's O at charge +1, in MHz": {"values": 27, "how_many_of_those_are_of_a_form_that": {"lies over another that a wider search found at its site": 4, "relaxes to another structure in HSE06": 1, "leaves a lasting rearrangement of the film": 5}, "mean": {"r²SCAN": 5.03, "LAK": 5.31, "HSE06": 5.07}, "standard_deviation": {"r²SCAN": 1.35, "LAK": 1.36, "HSE06": 1.36}, "least": {"r²SCAN": 2.27, "LAK": 2.67, "HSE06": 2.26}, "most": {"r²SCAN": 7.16, "LAK": 7.44, "HSE06": 7.22}, "mean_by_the_atom's_neighbours,_or_for_a_hydroxyl's_H_by_its_O's": {"In2 (3 values)": {"r²SCAN": 5.55, "LAK": 5.45, "HSE06": 5.74}, "In2Zn (6 values)": {"r²SCAN": 5.06, "LAK": 5.39, "HSE06": 5.06}, "InZn2 (9 values)": {"r²SCAN": 5.32, "LAK": 5.66, "HSE06": 5.35}, "Zn3 (6 values)": {"r²SCAN": 4.23, "LAK": 4.51, "HSE06": 4.28}}}, "the size of ¹⁷O's C_Q at a hydroxyl's O at charge −1 (with two electrons trapped on metals), in MHz": {"values": 29, "how_many_of_those_are_of_a_form_that": {"is shallow in r²SCAN, and may ionise in a larger cell": 24, "lies over another that a wider search found at its site": 7, "is of a sort that in HSE06 is almost never as stable as charge +1, except in Ga-rich films with no In": 29, "leaves a lasting rearrangement of the film": 17}, "mean": {"r²SCAN": 5.53, "LAK": 5.83, "HSE06": 5.57}, "standard_deviation": {"r²SCAN": 1.21, "LAK": 1.21, "HSE06": 1.21}, "least": {"r²SCAN": 2.88, "LAK": 3.26, "HSE06": 2.9}, "most": {"r²SCAN": 7.54, "LAK": 7.83, "HSE06": 7.56}, "mean_by_the_atom's_neighbours,_or_for_a_hydroxyl's_H_by_its_O's": {"In2Zn (5 values)": {"r²SCAN": 4.75, "LAK": 5.08, "HSE06": 4.78}, "InZn (4 values)": {"r²SCAN": 6.04, "LAK": 6.26, "HSE06": 6.13}, "InZn2 (8 values)": {"r²SCAN": 5.51, "LAK": 5.8, "HSE06": 5.53}, "Zn2 (3 values)": {"r²SCAN": 5.51, "LAK": 5.78, "HSE06": 5.61}, "Zn3 (7 values)": {"r²SCAN": 5.82, "LAK": 6.13, "HSE06": 5.86}}}, "the size of ¹⁷O's C_Q at the most changed O within 4 Å at charge −1, in MHz": {"values": 28, "how_many_of_those_are_of_a_form_that": {"leaves a lasting rearrangement of the film": 8, "is of a sort that usually isn't the lowest at this charge": 28, "is shallow in r²SCAN, and may ionise in a larger cell": 2, "relaxes to another structure in HSE06": 2}, "mean": {"r²SCAN": 3.01, "LAK": 2.84, "HSE06": 3.17}, "standard_deviation": {"r²SCAN": 1.33, "LAK": 1.23, "HSE06": 1.41}, "least": {"r²SCAN": 1.07, "LAK": 1.05, "HSE06": 1.12}, "most": {"r²SCAN": 6.01, "LAK": 5.68, "HSE06": 6.35}, "mean_by_the_atom's_neighbours,_or_for_a_hydroxyl's_H_by_its_O's": {"In2Zn2 (10 values)": {"r²SCAN": 2.83, "LAK": 2.65, "HSE06": 3.01}, "In3 (3 values)": {"r²SCAN": 5.5, "LAK": 5.13, "HSE06": 5.81}, "InZn3 (8 values)": {"r²SCAN": 2.46, "LAK": 2.37, "HSE06": 2.58}}}, "the size of ⁶⁷Zn's C_Q at a metal with a share of the trapped electrons at charge −1 (with two electrons trapped on metals), in MHz": {"values": 16, "how_many_of_those_are_of_a_form_that": {"is shallow in r²SCAN, and may ionise in a larger cell": 13, "lies over another that a wider search found at its site": 4, "is of a sort that in HSE06 is almost never as stable as charge +1, except in Ga-rich films with no In": 16, "leaves a lasting rearrangement of the film": 10}, "mean": {"r²SCAN": 19.5, "LAK": 20.0, "HSE06": 20.2}, "standard_deviation": {"r²SCAN": 7.0, "LAK": 7.2, "HSE06": 7.3}, "least": {"r²SCAN": 11.6, "LAK": 11.3, "HSE06": 11.5}, "most": {"r²SCAN": 41.1, "LAK": 42.1, "HSE06": 42.4}}, "the size of ⁶⁷Zn's C_Q at the most changed metal within 4 Å at charge +1, in MHz": {"values": 21, "how_many_of_those_are_of_a_form_that": {"lies over another that a wider search found at its site": 3, "relaxes to another structure in HSE06": 1, "leaves a lasting rearrangement of the film": 3}, "mean": {"r²SCAN": 23.2, "LAK": 23.6, "HSE06": 23.8}, "standard_deviation": {"r²SCAN": 9.9, "LAK": 10.0, "HSE06": 10.0}, "least": {"r²SCAN": 8.5, "LAK": 8.7, "HSE06": 8.5}, "most": {"r²SCAN": 51.7, "LAK": 52.6, "HSE06": 52.2}, "mean_by_the_atom's_neighbours,_or_for_a_hydroxyl's_H_by_its_O's": {"4 O (17 values)": {"r²SCAN": 21.8, "LAK": 22.2, "HSE06": 22.5}, "5 O (3 values)": {"r²SCAN": 21.8, "LAK": 22.3, "HSE06": 22.2}}}, "the size of ⁶⁷Zn's C_Q at the nearest metal to an H on metal at charge −1, in MHz": {"values": 24, "how_many_of_those_are_of_a_form_that": {"leaves a lasting rearrangement of the film": 8, "is of a sort that usually isn't the lowest at this charge": 24, "is shallow in r²SCAN, and may ionise in a larger cell": 2, "relaxes to another structure in HSE06": 2}, "mean": {"r²SCAN": 18.8, "LAK": 19.2, "HSE06": 19.4}, "standard_deviation": {"r²SCAN": 6.7, "LAK": 6.9, "HSE06": 6.9}, "least": {"r²SCAN": 8.8, "LAK": 8.5, "HSE06": 8.5}, "most": {"r²SCAN": 32.4, "LAK": 33.2, "HSE06": 33.2}, "mean_by_the_atom's_neighbours,_or_for_a_hydroxyl's_H_by_its_O's": {"3 O and 1 H (15 values)": {"r²SCAN": 20.5, "LAK": 20.9, "HSE06": 21.1}, "4 O and 1 H (9 values)": {"r²SCAN": 15.9, "LAK": 16.4, "HSE06": 16.6}}}}